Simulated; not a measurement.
{"formula": "Rb3AgGe4", "space_group": "Pmmn", "property": "orbital make-up of the electronic states", "method": {"name": "r²SCAN, with Löwdin's projections of the states", "program": "our DFT code", "known_error": "In our tests on 61 crystals, our DFT code and VASP agreed within 0.05 eV on a centre and 1 point on a share nine times in ten, but another choice of orbitals often changes a share by 10 to 60% of itself, and typically moves a centre by 0.1 eV, or by 0.3 for an early metal's d and 0.7 for a metal's p."}, "notes": ["Our DFT code projects the states on free atoms' orbitals, made orthogonal by Löwdin's method, and our own script averages over energy, so counts and shares are approximate.", "A shell's centre is the mean energy of the middle 80% of its filled states, over all its element's atoms, and its marks are the means around their 10% and 90% points. Its count includes its share of the bonds, so a formally empty shell has one too.", "Energies are from the valence-band top, and states are counted down to −12 eV, or −17 for Rb 4p, Ge 4s and Ge 4p. A shell may have gaps between its marks, so its centre is a mean and needn't be a level. Weight in a distant band can pull a mark far out, and the centre too.", "The shares of the highest filled and the lowest empty state are means over any states that are degenerate with them. Those within 0.3 eV can differ, since a flatter band nearby can outweigh that state.", "The rest of the states lies in shells that aren't named, such as most elements' outer s, or in no orbital, as between the atoms. At the lowest empty state it is so large that the named shells are a poor description. Most metals' empty p shells aren't projected on, so their neighbours' counts and shares take in part of that weight.", "These states are calculated without spin–orbit coupling, which would split Rb 4p.", "The remaining notes are on the crystal's structure and ground state.", "In an intermetallic compound, boride, carbide or silicide of a transition metal, the gap in r²SCAN can be too wide as well as too narrow."], "structure": {"origin_choice": 2, "cell": {"a": 6.931, "b": 12.423, "c": 6.231}, "sites": [["Rb", "2a", 0.25, 0.25, 0.0726], ["Rb", "4e", 0.25, 0.0153, 0.6658], ["Ag", "2b", 0.25, 0.75, 0.8081], ["Ge", "4e", 0.25, 0.6402, 0.1732], ["Ge", "4f", 0.555, 0.25, 0.5611]], "relaxed_in": "r²SCAN", "starting_structure": "a calculated one from the Alexandria database"}, "values": {"filled_shells": {"Rb 4p": {"electrons_per_atom": 6.0, "centre_eV": -12.14, "lower_mark_eV": -12.4, "upper_mark_eV": -11.9}, "Ag 4d": {"electrons_per_atom": 9.8, "centre_eV": -4.33, "lower_mark_eV": -5.0, "upper_mark_eV": -3.9}, "Ge 4s": {"electrons_per_atom": 1.6, "centre_eV": -7.11, "lower_mark_eV": -11.1, "upper_mark_eV": -2.4}, "Ge 4p": {"electrons_per_atom": 3.0, "centre_eV": -1.83, "lower_mark_eV": -7.3, "upper_mark_eV": -0.5}}, "shares_within_0.3_eV_of_the_valence_band_top_percent": {"Ge 4p": 92, "Ag 4d": 1, "Ge 4s": 1, "the rest": 6}, "shares_within_0.3_eV_of_the_conduction_band_bottom_percent": {"Ge 4p": 55, "Ge 4s": 6, "Ag 4d": 1, "the rest": 38}, "shares_of_the_highest_filled_state_percent": {"Ge 4p": 94, "Ag 4d": 1, "Ge 4s": 1, "the rest": 4}, "shares_of_the_lowest_empty_state_percent": {"Ge 4p": 54, "Ge 4s": 6, "Ag 4d": 1, "the rest": 40}}, "ground_state": {"method": "r²SCAN", "program": "our DFT code", "energy_above_hull_meV_per_atom": 0, "magnetic_order": "none"}, "notes_on_the_results": {"notes": ["The highest energy at which Rb 4p holds most of the states is −11.90 eV, and the next band begins 0.60 eV above that."]}, "run_times": {"this_property": ["Our DFT code, r²SCAN single point with density of states (16 atoms, 48 k-points, 360-point k-mesh for the density of states): 69 s on 16 vCPUs (Intel Xeon)."]}}